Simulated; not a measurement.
{"formula": "MgZnSe2", "space_group": "P3m1", "property": "Seebeck coefficient against doping and temperature", "of": {"carriers": "holes"}, "method": {"name": "Boltzmann equation at a constant relaxation time, on r²SCAN's bands with spin–orbit coupling", "program": "The DFT code and BoltzTraP2 26.3.1", "known_error": "In our only tests with gaps over 1 eV in r²SCAN, on three oxides and TiCoSb, whose gaps reach 2.2 eV, it fell short of all 14 measured coefficients, typically by a third."}, "notes": ["BoltzTraP2 interpolated the bands from 157 k-points that symmetry leaves distinct, and misses further points near the edges by about 1 meV.", "Each mass is that of one parabolic band with as many holes and the same conductivity or Seebeck coefficient.", "The values without an axis are for grains of all orientations side by side.", "While one sign of carrier conducts, the coefficient depends on how the relaxation time changes with energy, and not on its length. The second set of values has scattering in proportion to the density of states, which in doped crystals missed measurements by more, nearly always falling short, and sometimes had the wrong sign.", "Doping only moves the Fermi level in the static crystal's bands, which is crude at 10²¹ per cm³. Phonon drag and polarons are left out, and whether the crystal can be so doped or so heated isn't calculated.", "The remaining notes are on the crystal's structure and ground state.", "The gap in r²SCAN is typically 20 to 30% too narrow, by our tests."], "caution": "Some of these results are doubtful; see the notes after them.", "structure": {"cell": {"a": 3.982, "c": 6.545}, "sites": [["Mg", "1a", 0, 0, 0], ["Zn", "1b", "1/3", "2/3", 0.4677], ["Se", "1b", "1/3", "2/3", 0.8312], ["Se", "1c", "2/3", "1/3", 0.311]], "relaxed_in": "r²SCAN", "starting_structure": "a calculated one from the Alexandria database"}, "values": {"net_doping_per_cm3": [1e+18, 1e+19, 1e+20, 1e+21], "seebeck_coefficient_microvolt_per_K": {"300 K": [571, 375, 189, 56], "600 K": [664, 466, 272, 108], "900 K": [723, 525, 329, 154]}, "seebeck_coefficient_with_scattering_by_density_of_states_microvolt_per_K": {"300 K": [495, 303, 142, 25], "600 K": [604, 406, 216, 60], "900 K": [658, 460, 265, 93]}, "seebeck_coefficient_by_axis_microvolt_per_K": {"a": {"300 K": [566, 371, 188, 59], "600 K": [667, 469, 276, 113], "900 K": [728, 530, 334, 159]}, "c": {"300 K": [581, 383, 189, 49], "600 K": [659, 461, 265, 98], "900 K": [712, 514, 318, 143]}}, "conductivity_over_relaxation_time_1e18_per_ohm_m_s": {"300 K": [0.02, 0.2, 2.0, 19], "600 K": [0.02, 0.2, 2.0, 18], "900 K": [0.019, 0.19, 1.9, 18]}, "conductivity_over_relaxation_time_by_axis_1e18_per_ohm_m_s": {"a": {"300 K": [0.02, 0.2, 2.0, 19], "600 K": [0.02, 0.2, 1.9, 19], "900 K": [0.019, 0.19, 1.9, 18]}, "c": {"300 K": [0.021, 0.21, 2.2, 19], "600 K": [0.021, 0.21, 2.0, 18], "900 K": [0.019, 0.19, 1.9, 17]}}, "fermi_level_below_the_valence_band_top_eV": {"300 K": [-0.1, -0.04, 0.03, 0.19], "600 K": [-0.26, -0.14, -0.01, 0.18], "900 K": [-0.45, -0.27, -0.08, 0.15]}, "conductivity_mass_in_electron_masses": {"300 K": [1.4, 1.4, 1.4, 1.5], "600 K": [1.4, 1.4, 1.4, 1.5], "900 K": [1.5, 1.5, 1.5, 1.6]}, "seebeck_mass_in_electron_masses": {"300 K": [1.8, 1.8, 1.9, 1.9], "600 K": [1.9, 1.9, 1.9, 2.0], "900 K": [2.0, 2.0, 2.0, 2.1]}, "highest_power_factor_over_relaxation_time_1e10_W_per_m_K2_s": {"300 K": 7.8, "600 K": 22, "900 K": 42}, "doping_at_that_power_factor_per_cm3": {"300 K": 2e+20, "600 K": 7e+20, "900 K": 1e+21}, "seebeck_coefficient_at_that_power_factor_microvolt_per_K": {"300 K": 136, "600 K": 130, "900 K": 154}, "gap_of_these_bands_eV": 1.82}, "ground_state": {"method": "r²SCAN", "program": "dft", "energy_above_hull_meV_per_atom": 95, "magnetic_order": "none"}, "notes_on_the_results": {"notes": ["The bands have a gap of 1.82 eV, against a gap of 1.95 eV without spin–orbit coupling.", "Within 0.3 eV of their top, the valence bands have maxima at Γ (one valley) and at Γ (one valley, 0.02 eV lower).", "The highest power factor is sought among the dopings of 10¹⁷ to 10²¹ per cm³ that give the coefficient the carriers' own sign, and leave the Fermi level within 0.5 eV of the gap. At 900 K it is still rising at one of those limits.", "The remaining notes are on the crystal's structure and ground state.", "Another structure of this formula, one from Alexandria in space group Pna2_1, lies 82 meV per atom below the crystal."]}, "run_times": {"this_property": ["r²SCAN+SOC single point with band energies, 3 runs (4 atoms, 144 k-points): from 11 s (bands at 54 k-points) to 16 s (bands at 18 k-points) on 4 vCPUs (Intel Xeon), summing to 40 s.", "r²SCAN+SOC single point with band energies (4 atoms, 144 k-points, bands at 99 k-points): 5 s on 16 vCPUs (AMD EPYC).", "BoltzTraP2, band interpolation and Boltzmann transport (4 atoms, 12 bands, 157 irreducible k-points): 21 s on 4 vCPUs (AMD EPYC).", "BoltzTraP2, band interpolation and search for valleys (4 atoms, 12 bands, 157 irreducible k-points): 18 s on 4 vCPUs (AMD EPYC).", "Together these used 6.6 vCPU-minutes."]}}